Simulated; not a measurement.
{"formula": "Sn", "space_group": "Fd-3m", "property": "the optical frequencies, with the atoms that move in each", "method": {"name": "lattice dynamics at Γ, starting from the crystal as relaxed in optB88-vdW", "program": "VASP 6.6.1", "run_in": "optB88-vdW", "as_run": ["VASP calculated the vibrations at Γ from displacements in optB88-vdW, for the relaxed crystal."], "in_general": "The harmonic frequencies at the zone centre of the primitive cell are calculated in the ground state's own method and magnetic order, for a metal or an insulator. They leave out the longitudinal shift, anharmonicity and the rest of the zone, so they can't show that a crystal is stable. Against 15 or more crystals' measurements, r²SCAN's and HSE06's highest frequency was typically 2 or 3% off, more if soft. Our DFT code gives the force constants, or VASP the forces on displaced atoms, from which our own scripts take them. The scripts impose the crystal's symmetry and the acoustic sum rule, and find the modes."}, "notes": ["VASP calculated the vibrations at Γ from displacements in optB88-vdW, for the relaxed crystal."], "structure": {"origin_choice": 2, "cell": {"a": 6.632}, "sites": [["Sn", "8a", 0.125, 0.125, 0.125]], "relaxed_in": "optB88-vdW", "starting_structure": "a measured one from the Crystallography Open Database"}, "values": {"lowest_optical_vibration_at_Γ_in_cm⁻¹": 173, "highest_vibration_at_Γ_without_the_longitudinal_shift_in_cm⁻¹": 173}, "notes_on_the_results": {"notes": ["Optical vibrations at Γ in cm⁻¹: 173 (×3).", "The root mean square of all the frequencies at Γ, with the three acoustic ones as zero, is 123 cm⁻¹."]}, "run_times": {"this_calculation": ["VASP, optB88-vdW forces in one displaced cell for Γ phonons (2 atoms, 14×14×14 k-mesh): 1.7 min on 16 vCPUs (AMD EPYC)."]}}